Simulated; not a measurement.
{"formula": "Na2Ga2O3", "space_group": "C2/m", "property": "refractive index and optical absorption", "method": {"name": "r²SCAN by independent particles, moved to HSE06's gap, without excitons, local fields, phonons or spin–orbit coupling", "program": "dft", "known_error": "In our tests on 54 crystals with direct gaps over 1.2 eV, it missed the refractive index measured below the gap by 3% on average, while Abbe numbers were about a quarter too high, and absorption near the edge was often only half the measured."}, "notes": ["The onsets share the error of HSE06's gap. In our tests on 31 oxides and halides of Zn, Cd, Ga, In, Ge, Sn or Sb, HSE06's gap was nearly always narrower than the measured one, by 0.55 eV on average.", "Coordinates of k are in the reciprocal axes of the conventional cell.", "The remaining notes are on the crystal's structure and ground state.", "The gap in r²SCAN is typically 20 to 30% too narrow, by our tests."], "structure": {"cell": {"a": 5.455, "b": 9.408, "c": 7.385, "beta": 103.99}, "sites": [["Na", "2a", 0, 0, 0], ["Na", "2d", 0, 0.5, 0.5], ["Na", "4g", 0, 0.3501, 0], ["Ga", "8j", 0.0566, 0.1683, 0.6698], ["O", "4i", 0.2245, 0, 0.7783], ["O", "8j", 0.2187, 0.1856, 0.2165]], "relaxed_in": "r²SCAN", "starting_structure": "a calculated one, made by putting other elements into a structure from the Materials Project or the Crystallography Open Database and relaxing it with the learned potential PET-OMat"}, "values": {"refractive_index_at_long_wavelengths": 1.87, "electronic_permittivity": 3.52, "refractive_index_at_589_nm": 1.93, "refractive_index_at_589_nm_by_polarisation": {"along b": 1.92, "at 3° from a": 1.92, "nearly perpendicular to the ab plane": 1.96}, "birefringence_at_long_wavelengths": 0.032, "birefringence_at_589_nm": 0.043, "abbe_number": 21, "onset_of_direct_absorption_at_1_per_μm_eV": 3.77, "onset_above_band_gap_eV": 0.07, "onset_of_direct_absorption_at_10_per_μm_eV": 4.43, "direct_absorption_at_589_nm_per_μm": 0, "efficiency_of_an_ideal_solar_cell_0.5_μm_thick_by_direct_absorption_percent": 0.3}, "ground_state": {"method": "r²SCAN", "program": "dft", "energy_above_hull_meV_per_atom": 17, "magnetic_order": "none"}, "notes_on_the_results": {"notes": ["Every transition is moved up by 0.81 eV, which makes the least direct gap 3.74 eV, as in HSE06. The band gap in HSE06 is 3.70 eV, and without phonons nothing is absorbed between the two.", "The transition across r²SCAN's least direct gap, at the zone-boundary point k = (0, 0, 0.5), is allowed: its Kane energy 2|p|²/m is 3.07 eV, as a mean over polarisations.", "Some polarisation reaches 1 per μm at 3.74 eV, and at 4.35 eV all of them do, a spread of 0.60 eV. The first polarisation lies perpendicular to the ab plane and the last along a, 90° apart.", "Up to 11 eV, the mean ε₂, smoothed by 0.1 eV, has peaks of 3.8 at 6.1 eV, 4.3 at 7.4 eV and 2.9 at 8.8 eV."]}, "run_times": {"this_property": ["HSE06 single point with band energies (14 atoms, 45 k-points, bands at 7 k-points): 26 s on 16 vCPUs (Intel Xeon).", "r²SCAN single point with independent-particle optics (14 atoms, 100 k-points, 103 bands, k·p interpolation between the k-points): 64 s on 4 vCPUs (Intel Xeon).", "r²SCAN single point with independent-particle optics (14 atoms, 100 k-points, 1 k-point for the optics, 22 empty bands): 18 s on 4 vCPUs (Intel Xeon).", "Together these used 12 vCPU-minutes."]}}